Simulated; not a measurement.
{"formula": "K3LiIrO4", "space_group": "C2/c", "property": "magnetic ordering temperature, exchange couplings and magnons", "method": {"name": "r²SCAN fit to collinear orders' energies, with a classical Monte Carlo", "program": "The DFT code and UppASD 6.0.2", "known_error": "On insulators in our tests, it came within a quarter of the measured ordering temperature for 8 of 17, and was mostly too high."}, "notes": ["The couplings are from the energies of collinear orders, with the relaxed crystal held. 19 runs were made, in cells of up to 36 atoms. The k-meshes have 18 to 36 points.", "The magnons are from linear spin-wave theory without anisotropy.", "The Curie–Weiss temperature is much rougher than an ordering temperature, and can have the wrong sign where couplings compete.", "A coupling's neighbours are the number of such pairs that an atom of its first site has, on average.", "With the same couplings, quantum spins S would have mean-field and Curie–Weiss temperatures (S + 1)/S times as large as these classical ones.", "The values leave out spin–orbit coupling.", "The remaining notes are on the crystal's structure and ground state.", "With spin–orbit coupling a gap in r²SCAN is usually too narrow, so it needn't be nearer the real one than the gap without.", "The magnetic orders were compared without spin–orbit coupling, which is strong on Ir, and can change which is lowest.", "r²SCAN can choose the wrong magnetic order, or give one to a crystal that really has none."], "caution": "The crystal's structure or ground state is in some doubt; see the notes after the results.", "values": {"neel_temperature_K": 14, "mean_field_temperature_K": 22, "curie_weiss_temperature_K": -15, "model_keeps_the_order": true, "magnon_bandwidth_meV": 4.0, "fastest_magnon_speed_km_per_s": 2.5, "slowest_magnon_speed_km_per_s": 0.96, "mean_spins_with_what_they_induce_μB": {"Ir": 3.0}, "chief_couplings": [{"pair": "Ir–Ir", "distance_Å": 5.42, "neighbours": 2, "spins": "opposed", "J_meV": -1.92}, {"pair": "Ir–Ir", "distance_Å": 5.65, "neighbours": 4, "spins": "parallel", "J_meV": 0.11}, {"pair": "Ir–Ir", "distance_Å": 5.88, "neighbours": 2, "spins": "parallel", "J_meV": 0.21}, {"pair": "Ir–Ir", "distance_Å": 6.69, "neighbours": 2, "spins": "opposed", "J_meV": -0.26}, {"pair": "Ir–Ir", "distance_Å": 7.2, "neighbours": 2, "spins": "opposed", "J_meV": -0.14}, {"pair": "Ir–Ir", "distance_Å": 7.2, "neighbours": 2, "spins": "opposed", "J_meV": -0.02}, {"pair": "Ir–Ir", "distance_Å": 8.42, "neighbours": 2, "spins": "opposed", "J_meV": -0.04}]}, "structure": {"cell": {"a": 10.671, "b": 9.657, "c": 5.876, "beta": 104.23}, "sites": [["K", "4e", 0, 0.0953, 0.25], ["K", "8f", 0.1545, 0.4111, 0.4751], ["Li", "4e", 0, 0.7691, 0.25], ["Ir", "4c", 0.25, 0.25, 0], ["O", "8f", 0.0886, 0.3237, 0.0296], ["O", "8f", 0.1575, 0.1381, 0.7436]], "relaxed_in": "r²SCAN", "starting_structure": "a calculated one from the Materials Project"}, "ground_state": {"method": "r²SCAN", "program": "dft", "energy_above_hull_meV_per_atom": 0, "magnetic_order": "antiferromagnetic"}, "notes_on_the_results": {"notes": ["They are fitted to E = −Σ J e·e over pairs of unit vectors, so a positive J favours parallel spins. There are 8 couplings, out to 8.4 Å, which take in those of longer bonds. Of the couplings, 1 is too small to tell from none, and taken as none. The fit misses the energies by 0.01 meV per spin, where those energies span 4.8 meV per spin.", "All of one atom's couplings add up to: Ir +5.59 meV. In such a sum each counts as positive where it favours this order. In the model, parallel spins lie 4.8 meV per spin above this order, with the structure held.", "In the model this order is stable against every small turn, so no spiral, canting or other order lies lower.", "The remaining notes are on the crystal's structure and ground state.", "The ground state's band edges weren't searched for again with spin–orbit coupling, so its gap with that may be too wide.", "Without a U, the gap in r²SCAN of a compound with moments on an open d shell can be several times too narrow."]}, "run_times": {"this_property": ["r²SCAN single point, 18 runs (spin-polarised): from 9 s (18 atoms, 36 k-points) to 36 s (36 atoms, 18 k-points) on 16 vCPUs, summing to 5.6 min.", "r²SCAN single point (18 atoms, 36 k-points, spin-polarised): 21 s on 4 vCPUs (AMD EPYC).", "UppASD, classical Heisenberg Monte Carlo temperature scan with the model's ground state and spin waves (4 spins and 32 couplings per cell, supercells of some thousands of spins): 23 s on 16 vCPUs (AMD EPYC).", "Together these used 97 vCPU-minutes."]}}